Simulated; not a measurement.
{"formula": "FePdTe4", "space_group": "P2/m", "property": "magnetic moments under pressure", "method": {"name": "r²SCAN+rVV10, from cells of slightly less and more volume with the shape and atoms relaxed, at 0 K", "program": "dft", "known_error": "In our tests of r²SCAN on three strongly magnetic metals, the net moment's fall with pressure was within 12% of the measured one in two of them, but three times too small in YFe₂, and in 29 crystals whose d ln m/d ln V was 1 or more, another meta-GGA found no magnetic order in half, and typically differed by a factor of two in the rest."}, "notes": ["Its molecules, chains or layers are only weakly bound to one another, so the modulus, and any slope per GPa, is rough.", "The values leave out spin–orbit coupling.", "The remaining notes are on the crystal's structure and ground state.", "r²SCAN+rVV10 can give a metal moments that are too large, or that the real one lacks, and can choose the wrong order."], "structure": {"cell": {"a": 5.404, "b": 3.967, "c": 6.873, "beta": 90.29}, "sites": [["Fe", "1a", 0, 0, 0], ["Pd", "1f", 0, 0.5, 0.5], ["Te", "2m", 0.2569, 0, 0.3274], ["Te", "2n", 0.259, 0.5, 0.8405]], "relaxed_in": "r²SCAN+rVV10", "starting_structure": "a calculated one from the Alexandria database"}, "values": {"log_moment_slope_with_log_volume": 0.74, "hydrostatic_bulk_modulus_GPa": 46.8}, "ground_state": {"method": "r²SCAN+rVV10", "program": "dft", "energy_above_hull_meV_per_atom": 42, "magnetic_order": "antiferromagnetic"}, "notes_on_the_results": {"notes": ["With 2% less and more volume (steps of 0.02 in ln V), and the shape and atoms relaxed, in the same magnetic order, the pressure changes by +1.02 and −0.85 GPa, which is a bulk modulus of 46.8 GPa. Each 1% of volume changes a by 0.63%, b by 0.18% and c by 0.19%, and the angles too.", "The integral of the spin density's size, which is 0.54 μB per atom, changes by −1.68% when squeezed and by +1.27% when stretched, so d ln m/d ln V is 0.74."]}, "run_times": {"this_property": ["r²SCAN+rVV10 relaxation in a fixed cell, 9 runs (12 atoms, 320 k-points, spin-polarised): from 31 s (1 step) to 1.9 min (4 steps) on 16 vCPUs, summing to 11 min."]}}